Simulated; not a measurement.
{"material": "amorphous ZrO₂ on SiGe", "family": "amorphous insulators on silicon, germanium and other cubic channels", "design": {"channel": "SiGe", "host": "Zr", "guest": null, "share": 0.4, "nitrogen": 0}, "what": "one periodic stack of partly crystallised ZrO₂ and SiGe(001), with two interfaces", "formula": "Zr38Ge44O92Si44", "method": "A stack is periodic, with two abrupt interfaces on SiGe(001), and has no native oxide, interlayer, hydrogen or fixed charge. The insulator has just enough extra anions to take the electrons of the faces' cut bonds. The channel is an unstrained, ordered cell of eight atoms, and not a random alloy. The insulator was melted and quenched between the faces by the learned potential PET-MAD, with every mass set to 25 u, under restraints that keep the channel whole, its back bonds free of anions, the anions apart and the film unpolarised. Then r²SCAN relaxed it for up to about eight steps at one k-point, with the channel's inner planes held, and lined up the two sides by the potentials at their atoms. The insulator's edges are medians over 6 cells of the glass alone, which PET-MAD quenched and r²SCAN relaxed. They are from PBE0 with 1/ε∞ of exact exchange, in one snapshot of PET-MAD's zero-point and 300 K vibrations. The channel's edges are HSE06's at r²SCAN's lattice, with the valence edge raised as spin–orbit coupling raises r²SCAN's. The code is our DFT code, but for the channel's lattice and spin–orbit shift and the glass's ε∞, which are VASP's.", "check_against_measurements": {"summary": "This method failed its check, against internal photoemission from one group on 12 channels and photoemission from seven groups on silicon. Between channels, a change in the insulator's conduction edge over the channel's valence edge was 0.68 eV off (root mean square), where 0.5 was allowed and predicting no change gives 0.70. A change of insulator was 0.69 eV off for electrons, against 0.64, and 0.87 for holes, against 0.92. Without silica, both were about twice as far off as predicting no change. Against internal photoemission, the conduction edges of insulators other than silica lay 0.5 eV too low on silicon, on average, and 0.5 eV too high on germanium. Barriers for holes were 0.7 eV too high on average, and Al₂O₃'s and HfO₂'s on silicon 0.9 to 2.3 eV too high. Nine of the alloy channels weren't compared, SiGe among them. The channel's gap, which the barrier for electrons subtracts, is unchecked, as are the density, the permittivity and the bonds.", "properties": {}}, "caveats": ["The potential feels no long-range field, and it sets where the ions near the interface end up, and so the interface's dipole. Melting eight pairs again in r²SCAN moved their mean barriers by up to 0.7 eV, and the standard errors leave that out.", "A stack has a gap if r²SCAN gives it over 0.3 eV at its one k-point. The others are averaged in, and the mean is unsound if they are the majority.", "By our own rule, a cell is partly crystallised if its cations' strongest Bragg peak is over half a perfect crystal's. Glassy ones have 0.15 to 0.4 of it, and some lie between.", "The hybrid's gaps of these glasses can miss those of real films by about 2 eV either way. Silica's is 9.9 eV against a measured 8.9 (Afanas'ev and Stesmans, 2000)."], "this_stack": {"electron_barrier_ev": 1.342, "hole_barrier_ev": 3.225, "r2scan_gap_at_one_k_point_ev": 0.448}, "mean_of_all_stacks": {"electron_barrier_ev": 1.451, "hole_barrier_ev": 3.116, "percent_with_a_gap": 100.0}, "partly_crystallised": true, "strongest_bragg_peak_of_the_cations": 0.649, "mean_atom_of_the_channel_faces": {"bonds_to_insulator_anions": 2.062, "bonds_to_insulator_cations": 0.0, "bonds_along_the_face": 0.0, "share_with_under_four_bonds": 0.062}, "largest_force_left_ev_angstrom": 0.119, "quench_ps": 13.8, "structure_from_learned_potential": {"lattice_angstrom": [[11.106, 0.0, 0.0], [0.0, 11.106, 0.0], [0.0, 0.0, 31.426]], "sites_fractional": [["Si", 0.9788, 0.9696, 0.4412], ["Ge", 0.2614, 0.272, 0.4379], ["Si", 0.0277, 0.5207, 0.445], ["Ge", 0.2399, 0.7454, 0.4488], ["Si", 0.5212, 0.0229, 0.4432], ["Ge", 0.7338, 0.2346, 0.4435], ["Si", 0.468, 0.4827, 0.4423], ["Ge", 0.7643, 0.7659, 0.441], ["Si", 0.1178, 0.3825, 0.3959], ["Ge", 0.3807, 0.1246, 0.3976], ["Si", 0.1207, 0.8686, 0.3975], ["Ge", 0.3732, 0.6302, 0.3983], ["Si", 0.6161, 0.377, 0.4001], ["Ge", 0.8802, 0.1227, 0.3992], ["Si", 0.6185, 0.8784, 0.3981], ["Ge", 0.8825, 0.6204, 0.3994], ["Si", 0.0014, 0.2489, 0.3543], ["Ge", 0.2456, 0.9997, 0.3551], ["Si", 0.0008, 0.7467, 0.3533], ["Ge", 0.2478, 0.5034, 0.353], ["Si", 0.5034, 0.2507, 0.3536], ["Ge", 0.7475, 0.0016, 0.3541], ["Si", 0.5023, 0.7493, 0.3544], ["Ge", 0.7459, 0.4998, 0.3558], ["Si", 0.1223, 0.125, 0.3092], ["Ge", 0.3778, 0.375, 0.3092], ["Si", 0.1223, 0.625, 0.3092], ["Ge", 0.3778, 0.875, 0.3092], ["Si", 0.6223, 0.125, 0.3092], ["Ge", 0.8778, 0.375, 0.3092], ["Si", 0.6223, 0.625, 0.3092], ["Ge", 0.8778, 0.875, 0.3092], ["Si", 0.0027, 0.0, 0.2651], ["Ge", 0.2472, 0.25, 0.2651], ["Si", 0.0027, 0.5, 0.2651], ["Ge", 0.2472, 0.75, 0.2651], ["Si", 0.5027, 0.0, 0.2651], ["Ge", 0.7472, 0.25, 0.2651], ["Si", 0.5027, 0.5, 0.2651], ["Ge", 0.7472, 0.75, 0.2651], ["Si", 0.1223, 0.375, 0.2209], ["Ge", 0.3778, 0.125, 0.2209], ["Si", 0.1223, 0.875, 0.2209], ["Ge", 0.3778, 0.625, 0.2209], ["Si", 0.6223, 0.375, 0.2209], ["Ge", 0.8778, 0.125, 0.2209], ["Si", 0.6223, 0.875, 0.2209], ["Ge", 0.8778, 0.625, 0.2209], ["Si", 0.0027, 0.25, 0.1767], ["Ge", 0.2472, 0.0, 0.1767], ["Si", 0.0027, 0.75, 0.1767], ["Ge", 0.2472, 0.5, 0.1767], ["Si", 0.5027, 0.25, 0.1767], ["Ge", 0.7472, 0.0, 0.1767], ["Si", 0.5027, 0.75, 0.1767], ["Ge", 0.7472, 0.5, 0.1767], ["Si", 0.1223, 0.125, 0.1325], ["Ge", 0.3778, 0.375, 0.1325], ["Si", 0.1223, 0.625, 0.1325], ["Ge", 0.3778, 0.875, 0.1325], ["Si", 0.6223, 0.125, 0.1325], ["Ge", 0.8778, 0.375, 0.1325], ["Si", 0.6223, 0.625, 0.1325], ["Ge", 0.8778, 0.875, 0.1325], ["Si", 0.0125, 0.9988, 0.0862], ["Ge", 0.2462, 0.2465, 0.086], ["Si", 0.9988, 0.5013, 0.0883], ["Ge", 0.2522, 0.7483, 0.0867], ["Si", 0.5009, 0.0017, 0.0876], ["Ge", 0.7514, 0.2454, 0.0882], ["Si", 0.5056, 0.4999, 0.0874], ["Ge", 0.7477, 0.7441, 0.0879], ["Si", 0.113, 0.3731, 0.0446], ["Ge", 0.3809, 0.1259, 0.04], ["Si", 0.1286, 0.8694, 0.0393], ["Ge", 0.3984, 0.6377, 0.0416], ["Si", 0.6243, 0.3681, 0.045], ["Ge", 0.8931, 0.133, 0.0436], ["Si", 0.6159, 0.8662, 0.0468], ["Ge", 0.8768, 0.6218, 0.0418], ["Si", 0.9809, 0.2767, 0.9934], ["Ge", 0.283, 0.9719, 0.9914], ["Si", 0.9973, 0.7468, 0.9968], ["Ge", 0.2277, 0.5282, 0.01], ["Si", 0.505, 0.2546, 0.9977], ["Ge", 0.7743, 0.9743, 0.012], ["Si", 0.5173, 0.768, 0.9857], ["Ge", 0.7606, 0.4752, 0.9976], ["O", 0.1286, 0.6215, 0.4524], ["O", 0.9784, 0.7287, 0.9431], ["O", 0.5116, 0.5471, 0.4856], ["Zr", 0.4636, 0.741, 0.6151], ["O", 0.4743, 0.0288, 0.796], ["O", 0.1756, 0.6896, 0.7232], ["O", 0.7073, 0.0243, 0.7924], ["O", 0.056, 0.0304, 0.5845], ["Zr", 0.0804, 0.6594, 0.7754], ["O", 0.4334, 0.2384, 0.7372], ["O", 0.1162, 0.6392, 0.9894], ["O", 0.1202, 0.1916, 0.6373], ["Zr", 0.5811, 0.3819, 0.8441], ["O", 0.8326, 0.1597, 0.8973], ["Zr", 0.1173, 0.8964, 0.8561], ["O", 0.0408, 0.0209, 0.4836], ["O", 0.6437, 0.766, 0.9579], ["O", 0.0443, 0.2165, 0.9519], ["O", 0.9376, 0.5311, 0.5736], ["O", 0.6688, 0.5564, 0.8434], ["O", 0.9225, 0.2327, 0.6756], ["O", 0.537, 0.0548, 0.5798], ["O", 0.9949, 0.2395, 0.5535], ["O", 0.7611, 0.5296, 0.6527], ["O", 0.933, 0.988, 0.6587], ["Zr", 0.8067, 0.0765, 0.6983], ["O", 0.2236, 0.2779, 0.8055], ["Zr", 0.1144, 0.1223, 0.5278], ["O", 0.9683, 0.7598, 0.8247], ["O", 0.4692, 0.2591, 0.8151], ["O", 0.3696, 0.104, 0.6529], ["Zr", 0.5962, 0.9172, 0.836], ["O", 0.2047, 0.7416, 0.8951], ["O", 0.4263, 0.8843, 0.9742], ["O", 0.617, 0.6906, 0.7204], ["O", 0.0095, 0.2495, 0.8409], ["O", 0.7891, 0.2825, 0.4921], ["Zr", 0.0183, 0.8378, 0.6787], ["Zr", 0.597, 0.6331, 0.784], ["O", 0.9402, 0.0474, 0.7453], ["Zr", 0.0854, 0.3003, 0.6892], ["O", 0.8202, 0.3195, 0.5971], ["O", 0.716, 0.7171, 0.4914], ["Zr", 0.4271, 0.9555, 0.5476], ["O", 0.92, 0.5016, 0.7099], ["O", 0.5895, 0.0669, 0.7056], ["O", 0.0959, 0.4507, 0.6493], ["Zr", 0.6068, 0.6281, 0.5296], ["O", 0.32, 0.9171, 0.8511], ["Zr", 0.3382, 0.0963, 0.7158], ["O", 0.2533, 0.9644, 0.9354], ["O", 0.4205, 0.3496, 0.9728], ["Zr", 0.8332, 0.857, 0.9254], ["O", 0.7094, 0.4765, 0.5446], ["Zr", 0.3327, 0.3822, 0.7688], ["O", 0.5044, 0.7977, 0.7837], ["O", 0.7576, 0.8994, 0.7215], ["Zr", 0.1111, 0.6014, 0.92], ["Zr", 0.2154, 0.5778, 0.6753], ["O", 0.3873, 0.9163, 0.7225], ["O", 0.5117, 0.0436, 0.8773], ["Zr", 0.0007, 0.1391, 0.8951], ["O", 0.3602, 0.6272, 0.6468], ["Zr", 0.5724, 0.8748, 0.7144], ["O", 0.7427, 0.5417, 0.7612], ["Zr", 0.8617, 0.9028, 0.7815], ["O", 0.987, 0.9472, 0.901], ["Zr", 0.8485, 0.6291, 0.8418], ["O", 0.8779, 0.3724, 0.9787], ["O", 0.2751, 0.0635, 0.554], ["Zr", 0.6013, 0.1739, 0.7703], ["Zr", 0.6049, 0.6303, 0.9103], ["O", 0.4534, 0.9674, 0.4836], ["Zr", 0.9533, 0.5615, 0.6323], ["O", 0.2498, 0.4205, 0.713], ["O", 0.228, 0.4865, 0.9545], ["O", 0.7012, 0.3179, 0.7994], ["O", 0.5849, 0.1677, 0.9685], ["O", 0.9979, 0.9869, 0.8158], ["Zr", 0.8784, 0.384, 0.536], ["O", 0.8844, 0.8608, 0.9923], ["O", 0.8719, 0.8791, 0.455], ["Zr", 0.6755, 0.4335, 0.6079], ["O", 0.4785, 0.4921, 0.8873], ["O", 0.8766, 0.7273, 0.6568], ["Zr", 0.565, 0.13, 0.6358], ["O", 0.1759, 0.1723, 0.7229], ["O", 0.6863, 0.5173, 0.9503], ["O", 0.9717, 0.4591, 0.486], ["O", 0.1716, 0.9297, 0.67], ["O", 0.2009, 0.464, 0.8792], ["Zr", 0.0795, 0.1395, 0.7859], ["Zr", 0.3659, 0.8296, 0.9098], ["O", 0.2475, 0.0397, 0.78], ["O", 0.7463, 0.9993, 0.9568], ["O", 0.6242, 0.1191, 0.4566], ["O", 0.5047, 0.7801, 0.5505], ["O", 0.3391, 0.8774, 0.5999], ["Zr", 0.3515, 0.1191, 0.8444], ["O", 0.5183, 0.7786, 0.8734], ["Zr", 0.3365, 0.8799, 0.7839], ["O", 0.7412, 0.235, 0.7291], ["Zr", 0.0881, 0.4144, 0.8328], ["O", 0.7276, 0.9445, 0.8787], ["O", 0.372, 0.3796, 0.4548], ["O", 0.5579, 0.8473, 0.6536], ["Zr", 0.841, 0.3804, 0.7536], ["O", 0.0914, 0.6873, 0.6438], ["O", 0.4724, 0.4981, 0.7865], ["O", 0.337, 0.2371, 0.8909], ["O", 0.1854, 0.7904, 0.8021], ["Zr", 0.9399, 0.1586, 0.6148], ["O", 0.7335, 0.7694, 0.806], ["O", 0.983, 0.5423, 0.8789], ["Zr", 0.3492, 0.3961, 0.9161], ["O", 0.7463, 0.1076, 0.6367], ["O", 0.5684, 0.5936, 0.5947], ["Zr", 0.6608, 0.1146, 0.9122], ["O", 0.9452, 0.7641, 0.739], ["O", 0.9523, 0.5154, 0.7995], ["Zr", 0.7927, 0.6434, 0.7052], ["O", 0.7778, 0.7046, 0.8942], ["O", 0.1609, 0.0782, 0.8571], ["O", 0.4439, 0.6822, 0.9455], ["O", 0.1906, 0.5144, 0.7906], ["O", 0.5645, 0.3032, 0.6265], ["O", 0.1992, 0.2253, 0.4858], ["O", 0.0044, 0.2982, 0.757], ["Zr", 0.2169, 0.0247, 0.6194], ["O", 0.6224, 0.2796, 0.8898]]}, "structure_after_r2scan": {"lattice_angstrom": [[11.106, 0.0, 0.0], [0.0, 11.106, 0.0], [0.0, 0.0, 31.426]], "sites_fractional": [["Si", 0.9825, 0.9658, 0.4413], ["Ge", 0.26, 0.2734, 0.4395], ["Si", 0.0241, 0.5166, 0.4454], ["Ge", 0.2333, 0.741, 0.4578], ["Si", 0.52, 0.0214, 0.4425], ["Ge", 0.7307, 0.2333, 0.4446], ["Si", 0.4646, 0.4851, 0.4421], ["Ge", 0.7648, 0.7664, 0.442], ["Si", 0.118, 0.3812, 0.3963], ["Ge", 0.3768, 0.1245, 0.3983], ["Si", 0.1275, 0.8618, 0.3982], ["Ge", 0.3646, 0.6376, 0.399], ["Si", 0.6156, 0.378, 0.4001], ["Ge", 0.8808, 0.1227, 0.3998], ["Si", 0.619, 0.8762, 0.3984], ["Ge", 0.8805, 0.6203, 0.3997], ["Si", 0.0014, 0.2489, 0.3544], ["Ge", 0.2441, 0.9979, 0.355], ["Si", 0.0013, 0.7471, 0.3543], ["Ge", 0.248, 0.5033, 0.3539], ["Si", 0.5016, 0.25, 0.3545], ["Ge", 0.7477, 0.0005, 0.3549], ["Si", 0.5008, 0.7482, 0.3547], ["Ge", 0.7458, 0.4992, 0.3556], ["Si", 0.1223, 0.125, 0.3092], ["Ge", 0.3778, 0.375, 0.3092], ["Si", 0.1223, 0.625, 0.3092], ["Ge", 0.3778, 0.875, 0.3092], ["Si", 0.6223, 0.125, 0.3092], ["Ge", 0.8778, 0.375, 0.3092], ["Si", 0.6223, 0.625, 0.3092], ["Ge", 0.8778, 0.875, 0.3092], ["Si", 0.0027, 0.0, 0.2651], ["Ge", 0.2472, 0.25, 0.2651], ["Si", 0.0027, 0.5, 0.2651], ["Ge", 0.2472, 0.75, 0.2651], ["Si", 0.5027, 0.0, 0.2651], ["Ge", 0.7472, 0.25, 0.2651], ["Si", 0.5027, 0.5, 0.2651], ["Ge", 0.7472, 0.75, 0.2651], ["Si", 0.1223, 0.375, 0.2209], ["Ge", 0.3778, 0.125, 0.2209], ["Si", 0.1223, 0.875, 0.2209], ["Ge", 0.3778, 0.625, 0.2209], ["Si", 0.6223, 0.375, 0.2209], ["Ge", 0.8778, 0.125, 0.2209], ["Si", 0.6223, 0.875, 0.2209], ["Ge", 0.8778, 0.625, 0.2209], ["Si", 0.0027, 0.25, 0.1767], ["Ge", 0.2472, 0.0, 0.1767], ["Si", 0.0027, 0.75, 0.1767], ["Ge", 0.2472, 0.5, 0.1767], ["Si", 0.5027, 0.25, 0.1767], ["Ge", 0.7472, 0.0, 0.1767], ["Si", 0.5027, 0.75, 0.1767], ["Ge", 0.7472, 0.5, 0.1767], ["Si", 0.1223, 0.125, 0.1325], ["Ge", 0.3778, 0.375, 0.1325], ["Si", 0.1223, 0.625, 0.1325], ["Ge", 0.3778, 0.875, 0.1325], ["Si", 0.6223, 0.125, 0.1325], ["Ge", 0.8778, 0.375, 0.1325], ["Si", 0.6223, 0.625, 0.1325], ["Ge", 0.8778, 0.875, 0.1325], ["Si", 0.0098, 0.0013, 0.0865], ["Ge", 0.2465, 0.2465, 0.0868], ["Si", 0.997, 0.5022, 0.0888], ["Ge", 0.2521, 0.7492, 0.0866], ["Si", 0.4997, 0.0023, 0.0882], ["Ge", 0.7503, 0.2468, 0.0888], ["Si", 0.5045, 0.5006, 0.0878], ["Ge", 0.7467, 0.7459, 0.0888], ["Si", 0.1123, 0.3723, 0.0459], ["Ge", 0.3805, 0.1277, 0.04], ["Si", 0.1267, 0.8717, 0.04], ["Ge", 0.3943, 0.6321, 0.041], ["Si", 0.6242, 0.3707, 0.0456], ["Ge", 0.8884, 0.1332, 0.0429], ["Si", 0.6119, 0.8643, 0.0473], ["Ge", 0.8747, 0.6245, 0.0421], ["Si", 0.9808, 0.28, 0.9955], ["Ge", 0.2814, 0.9728, 0.9933], ["Si", 0.9952, 0.7505, 0.998], ["Ge", 0.2221, 0.5273, 0.0114], ["Si", 0.5035, 0.2604, 0.9989], ["Ge", 0.7677, 0.9738, 0.013], ["Si", 0.5079, 0.7615, 0.9892], ["Ge", 0.7597, 0.477, 0.9988], ["O", 0.1227, 0.6173, 0.4562], ["O", 0.9773, 0.7326, 0.9444], ["O", 0.5101, 0.5506, 0.4851], ["Zr", 0.4624, 0.7419, 0.6154], ["O", 0.4749, 0.0322, 0.7982], ["O", 0.157, 0.6922, 0.7207], ["O", 0.707, 0.0302, 0.7942], ["O", 0.0558, 0.0294, 0.5854], ["Zr", 0.0761, 0.6659, 0.7765], ["O", 0.4315, 0.2437, 0.7384], ["O", 0.1132, 0.6408, 0.9903], ["O", 0.1193, 0.1902, 0.6383], ["Zr", 0.5791, 0.3857, 0.8449], ["O", 0.8364, 0.1603, 0.9031], ["Zr", 0.117, 0.9006, 0.8569], ["O", 0.0441, 0.0174, 0.4839], ["O", 0.6351, 0.758, 0.9618], ["O", 0.0474, 0.2217, 0.954], ["O", 0.9331, 0.5301, 0.5731], ["O", 0.6686, 0.5599, 0.8446], ["O", 0.9215, 0.2304, 0.6759], ["O", 0.5356, 0.0525, 0.5801], ["O", 0.9904, 0.2357, 0.5543], ["O", 0.7532, 0.5318, 0.652], ["O", 0.933, 0.9841, 0.661], ["Zr", 0.8079, 0.0768, 0.6989], ["O", 0.2205, 0.2869, 0.8065], ["Zr", 0.1134, 0.1216, 0.528], ["O", 0.9685, 0.7632, 0.8268], ["O", 0.4665, 0.2627, 0.8167], ["O", 0.3676, 0.1035, 0.6538], ["Zr", 0.5957, 0.921, 0.8378], ["O", 0.2004, 0.7469, 0.8964], ["O", 0.4188, 0.8801, 0.9772], ["O", 0.6136, 0.6938, 0.7218], ["O", 0.0081, 0.255, 0.8426], ["O", 0.7824, 0.2754, 0.4945], ["Zr", 0.0191, 0.8293, 0.6791], ["Zr", 0.5959, 0.6374, 0.7856], ["O", 0.9379, 0.0518, 0.7468], ["Zr", 0.0826, 0.299, 0.6897], ["O", 0.8179, 0.3223, 0.5988], ["O", 0.7187, 0.7168, 0.4927], ["Zr", 0.4264, 0.955, 0.5469], ["O", 0.9105, 0.4968, 0.709], ["O", 0.5841, 0.0706, 0.7064], ["O", 0.0917, 0.4488, 0.6497], ["Zr", 0.6064, 0.6283, 0.5295], ["O", 0.3185, 0.92, 0.8528], ["Zr", 0.3385, 0.1016, 0.7168], ["O", 0.2534, 0.9686, 0.9371], ["O", 0.4164, 0.3555, 0.9749], ["Zr", 0.8358, 0.8631, 0.9258], ["O", 0.7052, 0.4746, 0.5447], ["Zr", 0.3306, 0.388, 0.7697], ["O", 0.5029, 0.8017, 0.7852], ["O", 0.7525, 0.9052, 0.7235], ["Zr", 0.109, 0.6049, 0.9215], ["Zr", 0.2106, 0.5779, 0.6746], ["O", 0.3855, 0.9216, 0.7243], ["O", 0.5109, 0.0475, 0.8791], ["Zr", 0.0041, 0.1455, 0.8973], ["O", 0.3583, 0.6324, 0.6487], ["Zr", 0.5696, 0.8775, 0.7153], ["O", 0.7388, 0.5436, 0.7618], ["Zr", 0.8591, 0.9081, 0.7825], ["O", 0.9891, 0.9522, 0.9023], ["Zr", 0.8473, 0.6334, 0.844], ["O", 0.8802, 0.3775, 0.9805], ["O", 0.2737, 0.0622, 0.5542], ["Zr", 0.6, 0.1764, 0.7711], ["Zr", 0.6027, 0.6327, 0.9127], ["O", 0.4534, 0.9666, 0.4834], ["Zr", 0.9477, 0.5572, 0.6317], ["O", 0.2459, 0.425, 0.7139], ["O", 0.2202, 0.4854, 0.9556], ["O", 0.6978, 0.3219, 0.7996], ["O", 0.5838, 0.1759, 0.9688], ["O", 0.9981, 0.9908, 0.8165], ["Zr", 0.8741, 0.3803, 0.5362], ["O", 0.8823, 0.8644, 0.9926], ["O", 0.8747, 0.8772, 0.4554], ["Zr", 0.6694, 0.432, 0.6077], ["O", 0.4791, 0.4923, 0.8893], ["O", 0.8749, 0.7246, 0.6581], ["Zr", 0.563, 0.1266, 0.6362], ["O", 0.1752, 0.1746, 0.724], ["O", 0.6851, 0.5153, 0.9508], ["O", 0.9653, 0.4522, 0.4856], ["O", 0.1702, 0.9233, 0.6681], ["O", 0.2009, 0.4698, 0.8797], ["Zr", 0.0792, 0.1442, 0.7873], ["Zr", 0.3638, 0.8313, 0.9119], ["O", 0.2498, 0.0483, 0.7821], ["O", 0.7347, 0.9931, 0.9577], ["O", 0.6216, 0.1181, 0.4565], ["O", 0.5057, 0.7812, 0.5512], ["O", 0.3392, 0.877, 0.5998], ["Zr", 0.352, 0.1235, 0.8467], ["O", 0.5194, 0.7844, 0.876], ["Zr", 0.337, 0.8868, 0.7857], ["O", 0.7414, 0.2351, 0.7303], ["Zr", 0.0868, 0.4206, 0.8337], ["O", 0.7297, 0.9509, 0.8789], ["O", 0.3695, 0.3824, 0.4555], ["O", 0.5545, 0.8499, 0.6545], ["Zr", 0.8374, 0.3813, 0.7547], ["O", 0.0873, 0.6823, 0.6414], ["O", 0.4702, 0.5025, 0.7882], ["O", 0.3364, 0.2408, 0.893], ["O", 0.1839, 0.7977, 0.801], ["Zr", 0.939, 0.1553, 0.6153], ["O", 0.7314, 0.7736, 0.8081], ["O", 0.9812, 0.5442, 0.88], ["Zr", 0.3464, 0.4008, 0.9178], ["O", 0.7454, 0.1063, 0.6375], ["O", 0.5638, 0.5925, 0.5946], ["Zr", 0.6609, 0.1184, 0.9137], ["O", 0.9379, 0.766, 0.7406], ["O", 0.9503, 0.5217, 0.8001], ["Zr", 0.7867, 0.64, 0.7051], ["O", 0.7773, 0.7093, 0.8965], ["O", 0.1607, 0.0828, 0.8586], ["O", 0.436, 0.6813, 0.946], ["O", 0.1884, 0.5227, 0.7913], ["O", 0.5619, 0.2997, 0.6272], ["O", 0.197, 0.2304, 0.4879], ["O", 0.0018, 0.3007, 0.7579], ["Zr", 0.2174, 0.0229, 0.6194], ["O", 0.6294, 0.2814, 0.8886]]}, "definitions": "The barrier for holes is the channel's valence edge less the insulator's, and that for electrons is the insulator's conduction edge less the channel's. By our own rule, the glass's valence edge passes over one filled level for every 20 anions, which in oxides usually puts it 0.2 to 0.7 eV under the highest, and with nitrogen can put it further. Its conduction edge passes over up to as many empty levels that are spread over fewer than ten atoms.", "run_times": ["r²SCAN and HSE06 on the channel's crystal in our DFT code (8 atoms): 40 s on 16 vCPUs (AMD EPYC).", "melt, quench and vibrations of the glass with PET-MAD, 6 runs (99 atoms): 888 to 1,535 s each on 4 vCPUs (AMD EPYC, Intel Xeon).", "r²SCAN relaxation of the glass in our DFT code, 6 runs (99 atoms): 70 to 394 s each on 16 vCPUs (AMD EPYC, Intel Xeon).", "levels of the glass in our DFT code, once with HSE06 and twice with dielectric-dependent PBE0, 6 runs (99 atoms): 195 to 486 s each on 16 vCPUs (AMD EPYC, Intel Xeon).", "melt and quench of the insulator on the channel with PET-MAD, 10 runs (218 atoms): 767 to 2,512 s each on 16 vCPUs (AMD EPYC, Intel Xeon).", "r²SCAN relaxation of the stack in our DFT code, 10 runs (218 atoms): 187 to 926 s each on 16 vCPUs (AMD EPYC, Intel Xeon)."]}